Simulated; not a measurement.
{"formula": "ScAl3C3", "space_group": "P6_3/mmc", "property": "infrared spectrum", "method": {"name": "r²SCAN, from the harmonic vibrations at Γ and the Born charges", "program": "dft", "known_error": "In our tests of r²SCAN on 200 measured infrared and Raman lines of 41 crystals, half of the frequencies were within 1.6% and nine in ten within 7%, soft ones worst, but no intensity was compared with a measurement."}, "notes": ["By symmetry, the optical modes are 2A1g + 2E1g + 4E2g, seen in Raman spectra alone; 4A2u + 4E1u, seen in infrared spectra alone; and 4B1g + 3B2u + 3E2u, seen in neither.", "The lines are at their harmonic, transverse frequencies. Stability away from Γ wasn't calculated. Only some are described one by one, mostly the strongest. Intensities are areas, averaged over directions and for a mole of the formula as it's written. A relative one has the largest as 100, and is null where symmetry forbids the line. Brackets give the direction of the field that is absorbed. Only the main shares of the kinetic energy are given. A line with no motion named may still stretch bonds.", "The remaining notes are on the crystal's structure and ground state.", "In an intermetallic compound, boride, carbide or silicide of a transition metal, the gap in r²SCAN can be too wide as well as too narrow."], "caution": "Some of these results are doubtful; see the notes after them.", "structure": {"cell": {"a": 3.346, "c": 16.722}, "sites": [["Sc", "2a", 0, 0, 0], ["Al", "2c", "1/3", "2/3", 0.25], ["Al", "4f", "1/3", "2/3", 0.6295], ["C", "2d", "1/3", "2/3", 0.75], ["C", "4f", "1/3", "2/3", 0.0869]], "relaxed_in": "r²SCAN", "starting_structure": "a measured one from the Crystallography Open Database"}, "values": {"infrared_active_lines": 8, "strongest_line_cm-1": null}, "ground_state": {"method": "r²SCAN", "program": "dft", "energy_above_hull_meV_per_atom": 0, "magnetic_order": "none"}, "notes_on_the_results": {"notes": ["In r²SCAN the gap is only 0.29 eV, under the 0.3 eV that we ask of an infrared spectrum. So the spectrum's numbers are only as calculated, and none but the number of lines counts as a value.", "The Born charges, as means over directions and each element's atoms, are 3.68 for Sc, 2.58 for Al and −3.81 for C."]}, "run_times": {"this_property": ["r²SCAN DFPT Γ-point phonons, permittivity and Born charges with their ground state (14 atoms, 128 k-points, 1,024-point k-mesh for the field's response in a reduced basis): 2.7 min on 16 vCPUs (AMD EPYC).", "r²SCAN DFPT Γ-point phonons with their ground state (14 atoms, 507 k-points): 2.6 min on 16 vCPUs (AMD EPYC).", "Together these used 85 vCPU-minutes."]}}